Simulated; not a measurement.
{"formula": "TaRhAu2", "space_group": "Pmma", "property": "electric field gradients and quadrupole couplings", "method": {"name": "r²SCAN", "program": "dft", "known_error": "These runs use's own PAW data, which differ from the ground state's."}, "notes": ["The gradients are for atoms at rest. Vzz is the tensor's principal value of largest size. A coupling is the size of eQVzz/h, for the isotope's tabulated quadrupole moment Q (Stone, IAEA, INDC(NDS)-0833, 2021). A site's number counts its element's sites in the structure's order.", "Spin–orbit coupling is left out, which can move the gradients at and beside Ta and Au. In our tests it moved some heavy elements' by next to nothing, and Bi's in Bi₂Se₃ by over half."], "caution": "Some of these results are doubtful; see the notes after them.", "structure": {"cell": {"a": 4.438, "b": 3.318, "c": 9.109}, "sites": [["Ta", "2e", 0.25, 0, 0.1349], ["Rh", "2f", 0.25, 0.5, 0.9131], ["Au", "2e", 0.25, 0, 0.6617], ["Au", "2f", 0.25, 0.5, 0.3905]], "relaxed_in": "r²SCAN", "starting_structure": "a calculated one from the Alexandria database"}, "values": {"sites": {"Ta": {"Vzz_1e21_V_per_m2": -1.92, "asymmetry": 0.79, "isotope": "181Ta", "quadrupole_coupling_size_MHz": 147, "highest_NQR_line_MHz": 29.4}, "Rh": {"Vzz_1e21_V_per_m2": -8.24, "asymmetry": 0.97}, "Au1": {"Vzz_1e21_V_per_m2": 4.24, "asymmetry": 0.08, "Vzz_axis": "along c", "isotope": "197Au", "quadrupole_coupling_size_MHz": 56.1, "highest_NQR_line_MHz": 28.1}, "Au2": {"Vzz_1e21_V_per_m2": 11.0, "asymmetry": 0.81, "Vzz_axis": "along c", "isotope": "197Au", "quadrupole_coupling_size_MHz": 145, "highest_NQR_line_MHz": 80.1}}}, "ground_state": {"method": "r²SCAN", "program": "dft", "energy_above_hull_meV_per_atom": 45, "magnetic_order": "none"}, "notes_on_the_results": {"notes": ["By Löwdin's projections in the DFT code, Au1's d orbitals hold 9.67 electrons, and dxy + dx²−y² − (dxz + dyz)/2 − dz² is +0.01, with z along the axis of Vzz; Au2's d orbitals hold 9.67 electrons, and dxy + dx²−y² − (dxz + dyz)/2 − dz² is +0.04, with z along the axis of Vzz. These counts move charge from anions to cations, so they compare only between sites with like neighbours, and to about 0.03 electron. A positive imbalance makes Vzz more positive, but uneven p orbitals, which aren't counted, often outweigh it.", "The gradient at Au1 and Au2 is less sure than the known error says. Those of linear gold(I) were 11 to 38% too small, and those of square-planar gold(III) up to 1.9 mm/s off, most of all where the measured one is near zero.", "At Ta and Rh, a coarser mesh of k-points may change the gradient by up to a quarter, or by 0.04 × 10²¹ V/m² where it is small.", "Where the asymmetry is near 1, Vzz's sign and axis say little."]}, "run_times": {"this_property": ["r²SCAN single point with electric field gradients (8 atoms, 3,024 k-points): 3.9 min on 4 vCPUs (Intel Xeon).", "r²SCAN single point with electric field gradients on a coarser k-mesh as a check (8 atoms, 1,400 k-points): 3.9 min on 4 vCPUs (Intel Xeon).", "r²SCAN single point (8 atoms, 640 k-points): 31 s on 4 vCPUs (AMD EPYC).", "Together these used 33 vCPU-minutes."]}}